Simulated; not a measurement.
{"formula": "YbSi", "space_group": "Cmcm", "property": "Bader charges", "method": {"name": "r²SCAN, with Bader's analysis of the density", "program": "our DFT code", "known_error": "In our tests on over 100 crystals, our DFT code's and VASP's mean charges of an element differed by 0.01 e in the median, and by about 0.3 e at most, in perchlorates, where our DFT code's match a calculation with all the electrons."}, "notes": ["A Bader charge is not an oxidation state: in a salt it's usually smaller, and in an alloy it also counts how the atoms share the space.", "Our own script averages the atoms' charges, and gives any maximum of the density on a bond between two like atoms of a non-metal or metalloid to those atoms.", "Electrons between the atoms, as in an electride, count as an atom's unless the density has a maximum there.", "The values leave out spin–orbit coupling.", "The remaining notes are on the crystal's structure and ground state.", "r²SCAN binds trivalent Yb too weakly, by about 0.6 eV for each Yb atom beyond its usual error, and divalent YbCl₂ by 0.4, in our tests against measurement. It also puts Yb's filled 4f levels too high, which narrows the gap of a compound of divalent Yb or closes it."], "caution": "The crystal's structure or ground state is in some doubt; see the notes after the results.", "values": {"mean_charges_e": {"Yb": 1.3, "Si": -1.3}, "mean_basin_volumes_Å3": {"Yb": 17.4, "Si": 26.1}}, "structure": {"cell": {"a": 4.34, "b": 10.483, "c": 3.829}, "sites": [["Yb", "4c", 0, 0.1401, 0.25], ["Si", "4c", 0, 0.4281, 0.25]], "relaxed_in": "r²SCAN", "starting_structure": "a calculated one from the Materials Project"}, "ground_state": {"method": "r²SCAN", "program": "our DFT code", "energy_above_hull_meV_per_atom": 0, "magnetic_order": "none"}, "notes_on_the_results": {"notes": ["The remaining notes are on the crystal's structure and ground state.", "Only estimates put some other structures of this formula higher, so one may still be lower. They rest partly on a stored DFT result in our DFT code's r²SCAN+rVV10, shifted by a fit to the scale of our DFT code's r²SCAN, and partly on a structure that a learned potential relaxed, and DFT didn't.", "Spin–orbit coupling takes the ground state's density of states at the Fermi level from 0.99 to 3.58 per eV per atom. So large a change may come from a sharp peak, and is then unreliable."]}, "run_times": {"this_property": ["Our DFT code, r²SCAN single point with Bader charges (4 atoms, 2,496 k-points): 30 s on 4 vCPUs (AMD EPYC)."]}}